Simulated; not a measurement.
{"formula": "Sr2MgIn3Ga4", "space_group": "P-4m2", "property": "electric field gradients and quadrupole couplings", "method": {"name": "r²SCAN", "program": "dft", "known_error": "In our tests on 74 crystals, 83 quadrupole couplings of various elements lay typically 10% from the measured ones, and within 25% four times in five, though small ones can be far off."}, "notes": ["The gradients are for atoms at rest. Vzz is the tensor's principal value of largest size. A coupling is the size of eQVzz/h, for the isotope's tabulated quadrupole moment Q (Stone, IAEA, INDC(NDS)-0833, 2021). A site's number counts its element's sites in the structure's order.", "Spin–orbit coupling is left out, which can move the gradients at and beside In. In our tests it moved some heavy elements' by next to nothing, and Bi's in Bi₂Se₃ by over half."], "caution": "Some of these results are doubtful; see the notes after them.", "structure": {"cell": {"a": 4.601, "c": 11.601}, "sites": [["Sr", "2g", 0, 0.5, 0.2562], ["Mg", "1a", 0, 0, 0], ["In", "1b", 0.5, 0.5, 0], ["In", "2g", 0, 0.5, 0.6332], ["Ga", "1c", 0.5, 0.5, 0.5], ["Ga", "1d", 0, 0, 0.5], ["Ga", "2g", 0, 0.5, 0.8626]], "relaxed_in": "r²SCAN", "starting_structure": "a calculated one from the Alexandria database"}, "values": {"sites": {"Sr": {"Vzz_1e21_V_per_m2": 1.89, "asymmetry": 0.84, "isotope": "87Sr", "quadrupole_coupling_size_MHz": 14.0, "highest_NQR_line_MHz": 2.19}, "Mg": {"Vzz_1e21_V_per_m2": -1.11, "asymmetry": 0.0, "isotope": "25Mg", "quadrupole_coupling_size_MHz": 5.35, "highest_NQR_line_MHz": 1.6}, "In1": {"Vzz_1e21_V_per_m2": -2.62, "asymmetry": 0.0, "isotope": "115In", "quadrupole_coupling_size_MHz": 48.9, "highest_NQR_line_MHz": 8.16}, "In2": {"Vzz_1e21_V_per_m2": -3.6, "asymmetry": 0.08, "isotope": "115In", "quadrupole_coupling_size_MHz": 67.3, "highest_NQR_line_MHz": 11.2}, "Ga1": {"Vzz_1e21_V_per_m2": -5.79, "asymmetry": 0.0, "Vzz_axis": "along c", "isotope": "69Ga", "quadrupole_coupling_size_MHz": 23.9, "highest_NQR_line_MHz": 12.0}, "Ga2": {"Vzz_1e21_V_per_m2": -6.59, "asymmetry": 0.0, "Vzz_axis": "along c", "isotope": "69Ga", "quadrupole_coupling_size_MHz": 27.3, "highest_NQR_line_MHz": 13.6}, "Ga3": {"Vzz_1e21_V_per_m2": 2.82, "asymmetry": 0.64, "Vzz_axis": "at right angles to c", "isotope": "69Ga", "quadrupole_coupling_size_MHz": 11.7, "highest_NQR_line_MHz": 6.22}}}, "ground_state": {"method": "r²SCAN", "program": "dft", "energy_above_hull_meV_per_atom": 34, "magnetic_order": "none"}, "notes_on_the_results": {"notes": ["By Löwdin's projections, Ga1's p orbital along the axis of Vzz holds 0.80 electrons, and the two across it 0.62 each on average; Ga2's p orbital along the axis of Vzz holds 0.80 electrons, and the two across it 0.61 each on average; Ga3's p orbital along the axis of Vzz holds 0.78 electrons, and the two across it 0.93 each on average. These counts move charge from anions to cations, so they compare only between sites with like neighbours, and to about 0.03 electron. In our tests an imbalance of under 0.2 electron followed the gradient poorly.", "At Sr, Mg, In1 and In2, a coarser mesh of k-points may change the gradient by up to a quarter, or by 0.04 × 10²¹ V/m² where it is small.", "Where the asymmetry is near 1, Vzz's sign and axis say little."]}, "run_times": {"this_property": ["r²SCAN single point with electric field gradients, 2 runs (10 atoms): 17 s (768 k-points) and 25 s (1,620 k-points) on 16 vCPUs (AMD EPYC).", "r²SCAN single point (10 atoms, 384 k-points): 36 s on 4 vCPUs (AMD EPYC).", "Together these used 14 vCPU-minutes."]}}